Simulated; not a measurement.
{"formula": "CaPtIn2", "space_group": "Cmcm", "property": "plasma frequency and Fermi velocity", "method": {"name": "r²SCAN", "program": "The DFT code and BoltzTraP2 26.3.1", "known_error": "In our tests on 28 metals, its plasma frequencies missed the measured ones by 13% in the median and were mostly too high, most of all in the magnets Fe and FeSn, at 1.7 and 2.6 times the measured."}, "notes": ["BoltzTraP2 interpolated the bands from 1400 irreducible k-points. The sums over the Fermi surface are at 300 K, without spin–orbit coupling. The plasma frequency is Drude's, unscreened. All electrons are taken to have one mean free path λ, which isn't calculated. Correlations that make electrons heavier are left out."], "caution": "Some of these results are doubtful; see the notes after them.", "structure": {"cell": {"a": 4.426, "b": 10.47, "c": 7.83}, "sites": [["Ca", "4c", 0, 0.0669, 0.25], ["Pt", "4c", 0, 0.783, 0.25], ["In", "8f", 0, 0.3554, 0.0521]], "relaxed_in": "r²SCAN", "starting_structure": "a calculated one from the Materials Project"}, "values": {"plasma_frequency_eV": 4.86, "rms_fermi_velocity_1e5_m_per_s": 7.18, "resistivity_times_mean_free_path_1e-16_ohm_m2": 15.9, "lowest_plasma_frequency_eV": 3.86, "highest_plasma_frequency_eV": 5.59, "resistivity_times_mean_free_path_along_best_axis_1e-16_ohm_m2": 12.8, "resistivity_times_mean_free_path_along_worst_axis_1e-16_ohm_m2": 22.2}, "ground_state": {"method": "r²SCAN", "program": "dft", "energy_above_hull_meV_per_atom": 0, "magnetic_order": "none"}, "notes_on_the_results": {"notes": ["The plasma frequency is 5.59 eV along c, 4.96 along a and 3.86 along b, with a root mean square of 4.86.", "The resistivity times λ is 12.8 × 10⁻¹⁶ Ω m² along c, 15.1 along a and 22.2 along b, with a harmonic mean of 15.9.", "These figures aren't quite converged: between the two densest k-meshes that were used, the lowest, the middle and the highest plasma frequency differ by 0.05, 0.04 and 0.35 eV, and their root mean square by 3%."]}, "run_times": {"this_property": ["r²SCAN single point with band energies (8 atoms, 240 k-points, bands at 90 k-points): 11 s on 4 vCPUs (AMD EPYC).", "r²SCAN single point with band energies, 6 runs (8 atoms, 240 k-points): from 14 s (bands at 320 k-points) to 47 s (bands at 1,400 k-points) on 16 vCPUs, summing to 2.3 min.", "BoltzTraP2, band interpolation and Boltzmann transport, 4 runs (8 atoms, 5 bands): from 6 s (90 irreducible k-points) to 16 s (1,400 irreducible k-points) on 4 vCPUs (AMD EPYC), summing to 37 s.", "Together these used 40 vCPU-minutes."]}}